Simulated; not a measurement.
{"formula": "SrCeS3", "space_group": "Pnma", "property": "spin–orbit splittings at the band edges", "method": {"name": "r²SCAN with spin–orbit coupling", "program": "dft", "known_error": "In our tests on 11 semiconductors with no atom heavier than tellurium, r²SCAN's split-off energies were typically 5% under the measured ones (in Carrier and Wei, arXiv:cond-mat/0403409), while its gaps are usually too narrow, and its spin splittings have had only one test against measurement (Sakano et al., arXiv:1205.3005)."}, "notes": ["The bands, and so the gap, were made self-consistent with spin–orbit coupling, with no atom moved.", "The crystal has an inversion, which with time reversal keeps every level twofold, so no band's spins are split.", "Coordinates of k are in the reciprocal axes of the conventional cell.", "The remaining notes are on the crystal's structure and ground state.", "r²SCAN leaves the 4f electron of trivalent Ce at the Fermi level, which can make an insulator a metal. A partly filled 4f shell has several states in r²SCAN, and a calculation can end in one that is up to 0.1 eV per atom above the lowest."], "caution": "The crystal's structure or ground state is in some doubt; see the notes after the results.", "structure": {"cell": {"a": 7.554, "b": 4.166, "c": 15.69}, "sites": [["Sr", "4c", 0.1306, 0.25, 0.2059], ["Ce", "4c", 0.2638, 0.25, 0.9563], ["S", "4c", 0.0137, 0.25, 0.4048], ["S", "4c", 0.1618, 0.25, 0.7916], ["S", "4c", 0.3685, 0.25, 0.5534]], "relaxed_in": "r²SCAN", "starting_structure": "a calculated one from the Alexandria database"}, "values": {"r²SCAN_gap_without_the_coupling_eV": 0.83, "r²SCAN_gap_with_the_coupling_eV": 0.76, "valence_top_at": "Γ", "conduction_bottom_at": "near k = (0.33, 0, 0)", "valence_spin_splitting_meV": 0, "valence_spin_splitting_coefficient_α_eV_Å": 0, "conduction_spin_splitting_meV": 0, "conduction_spin_splitting_coefficient_α_eV_Å": 0}, "ground_state": {"method": "r²SCAN", "program": "dft", "energy_above_hull_meV_per_atom": 20, "magnetic_order": "none"}, "notes_on_the_results": {"notes": ["Without the coupling, neither edge is a threefold level that lies clear of the other bands, so no split-off energy is given.", "The remaining notes are on the crystal's structure and ground state.", "At its size, the gap in r²SCAN is typically 20 to 40% too narrow, by our tests, and can be under half the real one.", "Its Ce comes out tetravalent, with no moment, which is doubtful in a compound without N, O, F or Cl: in our tests Ce was trivalent in all 30 such compounds that had a gap and a measured structure, though most of their formulas ask for that. So the real crystal, if it exists, may have moments on Ce, and then a narrower gap or none, whatever the method's usual error."]}, "run_times": {"this_property": ["r²SCAN+SOC single point with band energies (20 atoms, 30 k-points, with a search for the band edges over many further k-points): 40 s on 16 vCPUs (Intel Xeon)."]}}